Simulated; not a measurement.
{"property": "capture of carriers at a defect's level", "host": "hexagonal La₂O₃", "formula": "La2O3", "space_group": "P-3m1", "defect": "Fe on a site of La", "symbol": "Fe_La", "level": "(+1/0)", "series": ["Capture at the levels of Fe_La in hexagonal La₂O₃", "Capture at the (+1/0) level of Fe_La in hexagonal La₂O₃, alone and with a neighbouring defect", "Capture at the (+1/0) level of defects on a site of La in hexagonal La₂O₃", "Capture at the (+1/0) level of Fe on a cation's site, in several hosts"], "method": "Every value is calculated by DFT, and not measured, in our plane-wave PAW DFT code. Each is under its method's name: the screened hybrid HSE06; DD-r²SCAN, which is r²SCAN with a share of 1/ε∞ = 0.225 of unscreened exact exchange; the middle-range hybrid HISS; or plain r²SCAN, whose gap is too narrow. The cell has 120 sites, on r²SCAN's lattice, with one mean-value k-point and smooth cutoffs centred on 510 eV (HSE06 and HISS) and 540 eV (DD-r²SCAN and r²SCAN). Each charge's start came from a search of many sites, shapes and spins in r²SCAN and HSE06. HSE06 relaxed those starts. To find two states that a downhill path joins, one charge's structure is then given the other charge and relaxed. Each method relaxed both states at those spins, and followed each along the line through the minima, with closed shells kept unpolarised. Lower electronic states were searched for at both minima's structures, and not at the other points. The points take a looser SCF tolerance than the default, which moved a test's energy by under 0.2 meV. Where the carrier leaves its orbital on the defect, the difference of the two curves is extended as a straight line. Levels have Kumagai and Oba's correction (Phys. Rev. B 89, 195205), and count from that method's own band edges. The ions beyond the cell are added, as a second vibration that a point charge displaces, to the relaxation energies, Huang–Rhys factors, light, barriers and cross-sections. Cross-sections follow Alkauskas, Yan and Van de Walle (Phys. Rev. B 90, 075202), on each method's anharmonic curves. All take HSE06's electron–phonon coupling with the bands within 26 meV of the edge, uncorrected for the cell's charge, and a point charge's Sommerfeld factor at HSE06's harmonic mean mass. That analysis is by our own code. There is no spin–orbit coupling, dispersion term, vibrational entropy or narrowing of the gap by vibrations.", "lab_check": {"result": "This kind missed most of the marks that were set before it was compared with measurements. Only its levels passed. The figures are HSE06's, mostly for Si, Ge and GaN, and no gate oxide or silicon nitride was checked.", "levels": "Passed in HSE06 and DD-r²SCAN, and missed in the other two. 55 of 57 were found, and missed by 0.13 eV on average (10% of the gap), and by up to 0.67. DD-r²SCAN's missed by 0.13, HISS's by 0.18 and r²SCAN's by 0.28. Differences within a host missed by 0.14 eV, which is 90% of their mean size, though those over 0.2 eV had the right sign in 93% of pairs. The only three in oxides (Ga₂O₃ and ZnO) were all about 0.4 eV too shallow (34 to 71% of their depth). HSE06's gaps of GaN and AlN are 8% too narrow, and the other hybrids' 5 to 16% too wide. Oxides' gaps may be further off.", "relaxation_energies": "Missed. 20 were too large by 0.17 eV on average (53% of the measured mean), as an offset and not a factor, and the other hybrids' were larger still. In GaN about 0.07 eV of that comes from how the measured ones are defined. Changes within a host were good to 28%, and those over 0.1 eV had the right sign in 96% of pairs. Ten phonon energies were 37% too low, largely as they leave out the ions beyond the cell.", "light": "Missed. All 16 energies were too low, by 0.45 eV on average (17%; DD-r²SCAN's missed by 12% and HISS's by 11%) and by up to 1.3 in ZnO, though changes over 0.2 eV within a host all had the right sign. Ten widths in GaN were within 11% on average, but their order was unreliable.", "cross_sections": "Missed badly. 30 of 44 got a value. The 16 that release under three times their relaxation energy were off by a median factor of 10, and by up to 10⁵. The other 14 were off by a median factor of about 6,000, and by up to 10¹⁰ or more, nearly all too low, as were all 7 at attractive centres.", "barriers": "Missed. The cross-sections' own had a value for only 11, which missed by 0.02 eV on average, or as much as their size. Of the 16 classical barriers on the curves, 8 were under 0.1 eV, and the rest were 0.12 to 2.3 eV. So a high barrier or a small cross-section here doesn't show that the real capture is slow."}, "known_error": "A random sample, of 69 levels of 25 defects, was repeated in HSE06 in a cell about twice as large, at one k-point. In gaps over 2 eV the levels moved by 0.3% of the gap on average, the relaxation energies by 1.5% of their mean and the barriers by 5% of theirs. In narrower gaps those were 1.3%, 7% and 27%, the last mostly in a few cases. Cross-sections typically moved under twofold, but at worst by over 10⁵ (in Ge). By the later, fuller set of those repeats, about one in nine distances between the minima, and one in seven Huang–Rhys factors, moved by 10% or more. Searching 26 crossings in all coordinates changed their barriers by about 20% of their mean, and lowered 5 by over 0.1 eV. In a small cell, VASP's HSE06 repeated 172 sums of the two relaxation energies to 0.3% of their mean in the wider gaps, and to 0.5% in the narrower. In one more it ended in another electronic state, and was 55% higher. A barrier that rests on an extended curve is rough. Searching 47 defects again, with three times the random moves, found a state that was over 0.1 eV lower at 5 of their 154 stable charges (3%), all in oxides.", "definitions": "Q is the mass-weighted distance along the straight line from the higher charge's minimum (x = 0) to the lower's (x = 1). A charge's relaxation energy is its energy at the other's structure above its own minimum. Its phonon energy is from the cell's curvature along Q about that minimum, and its Huang–Rhys factor counts the phonons in its relaxation. A barrier on the curves is the least classical energy at which the two states meet, with the carrier at its band's edge. Tunnelling or a crossing off the line can make a real activation energy far lower, and a repulsive centre's field adds to it. Marcus's is (released − λ)²/4λ, for the mean relaxation energy λ, where the two are within twofold. A capture is inverted if it releases more than the final charge's relaxation energy. Light's energies are vertical ones, between the level and that band's edge. They're given where they lie in the gap and both charges keep the carrier on the defect, and don't show that it glows. A width is at half height, for a Gaussian. It takes one vibration along the line for all those in the cell, and so is narrower than they would give wherever soft and stiff ones both take part. A cross-section is for direct capture by many phonons alone, into one final structure, and is the coefficient over √(3kT/m), with the density-of-states mass. It leaves out capture through excited or hydrogen-like states, other vibrations, Auger capture and light, so a real one can be far larger. The carrier is taken to be in its band, though many oxides trap holes by themselves. A host's atom between the sites, with an empty site beside it, has sometimes just swung aside by about 1 Å, with its bonds whole. A small v is a vacancy.", "notes_with_values_in_HSE06_unless_they_name_another_method": ["In this host HSE06 traps a hole with no defect, about 0.29 eV from its band's edge. So a defect binds one only by as much as its level is deeper than that.", "Some of these results are doubtful; see the notes after them."], "band_gap_eV": {"HSE06": 5.24, "DD-r²SCAN": 6.03, "HISS": 5.89, "r²SCAN": 4.23}, "level_above_valence_band_eV": {"HSE06": 0.69, "DD-r²SCAN": 1.23, "HISS": 1.25, "r²SCAN": 0.06}, "distance_between_the_minima_u½Å": {"HSE06": 3.6, "DD-r²SCAN": 3.54, "HISS": 3.58, "r²SCAN": 3.01}, "longest_move_of_an_atom_Å": {"HSE06": 0.24, "DD-r²SCAN": 0.22, "HISS": 0.23, "r²SCAN": 0.16}, "part_of_each_relaxation_energy_from_ions_beyond_the_cell_eV": 0.31, "states": [{"charge": 1, "net_spin_μB": 6, "structure_in_HSE06": "One Fe lies 0.73 Å from a 7-fold site of La, with 4 O at 1.90 to 1.92 Å.", "relaxation_is_a_rough_one_from_an_extended_curve_in": "HSE06 and r²SCAN", "relaxation_energy_eV": {"HSE06": 0.98, "DD-r²SCAN": 1.06, "HISS": 1.14, "r²SCAN": 0.71}, "phonon_energy_meV": {"HSE06": 22, "DD-r²SCAN": 23, "HISS": 23, "r²SCAN": 17}, "Huang_Rhys_factor": {"HSE06": 36.0, "DD-r²SCAN": 38.0, "HISS": 40.0, "r²SCAN": 28.0}}, {"charge": 0, "net_spin_μB": 5, "structure_in_HSE06": "One Fe lies 0.78 Å from a 7-fold site of La, with 4 O at 1.90 to 1.92 Å.", "relaxation_energy_eV": {"HSE06": 1.15, "DD-r²SCAN": 1.19, "HISS": 1.24, "r²SCAN": 0.87}, "phonon_energy_meV": {"HSE06": 25, "DD-r²SCAN": 25, "HISS": 26, "r²SCAN": 23}, "Huang_Rhys_factor": {"HSE06": 39.0, "DD-r²SCAN": 40.0, "HISS": 41.0, "r²SCAN": 29.0}}], "electron_capture": {"reaction": "Fe_La(+1) + e⁻ → Fe_La(0)", "centre": "attractive", "energy_released_eV": {"HSE06": 4.55, "DD-r²SCAN": 4.8, "HISS": 4.65, "r²SCAN": 4.16}, "barrier_on_the_curves_eV": {"HSE06": "over 2.5", "DD-r²SCAN": "over 2.5", "HISS": "over 2.5", "r²SCAN": "over 2.5"}, "Marcus's_barrier_eV": {"HSE06": "over 2.5", "DD-r²SCAN": "over 2.5", "HISS": "over 2.5", "r²SCAN": "over 2.5"}, "emitted_light_eV": {"HSE06": 3.4, "DD-r²SCAN": 3.61, "HISS": 3.41, "r²SCAN": 3.29}, "its_width_at_0_K_eV": {"HSE06": 0.47, "DD-r²SCAN": 0.47, "HISS": 0.48, "r²SCAN": 0.45}, "absorbed_light_that_frees_the_carrier_eV": {"DD-r²SCAN": 5.86, "HISS": 5.78}, "doubts_on_the_cross_section": "In HSE06 the capture releases over three times its relaxation energy, where one vibration gives far too little, and other routes usually take over. An attractive centre often captures much faster through its hydrogen-like states.", "direct_multiphonon_cross_section_at_300_K_cm²": {"HSE06": "under 1e-24", "DD-r²SCAN": "under 1e-24", "HISS": "under 1e-24", "r²SCAN": "under 1e-24"}, "in_HSE06": {"coupling_eV_per_u½Å": 0.0052, "coupling_taken_at": "Fe_La(+1)", "Sommerfeld_factor_at_300_K": 6.4}}, "hole_capture": {"reaction": "Fe_La(0) + h⁺ → Fe_La(+1)", "centre": "neutral", "energy_released_eV": {"HSE06": 0.69, "DD-r²SCAN": 1.23, "HISS": 1.25, "r²SCAN": 0.06}, "barrier_rests_on_an_extended_curve_in": "HSE06, DD-r²SCAN, HISS and r²SCAN", "barrier_on_the_curves_eV": {"HSE06": 0.02, "DD-r²SCAN": 0.01, "HISS": 0.0}, "Marcus's_barrier_eV": {"HSE06": 0.03, "DD-r²SCAN": 0.0, "HISS": 0.0, "r²SCAN": 0.17}, "emitted_light_eV": {"DD-r²SCAN": 0.18, "HISS": 0.11}, "absorbed_light_that_frees_the_carrier_eV": {"HSE06": 1.84, "DD-r²SCAN": 2.42, "HISS": 2.48, "r²SCAN": 0.93}, "direct_multiphonon_cross_section_at_300_K_cm²": {"HSE06": 2.7e-15, "DD-r²SCAN": 5.8e-15, "HISS": 6.5e-15, "r²SCAN": 1.1e-17}, "its_range_among_the_hybrids_in_decades": 0.4, "in_HSE06": {"coupling_eV_per_u½Å": 0.012, "coupling_taken_at": "Fe_La(+1)", "Sommerfeld_factor_at_300_K": 1.0, "coefficient_at_300_K_cm³_per_s": 2.1e-08, "cross_section_cm²": {"150 K": 3.3e-15, "450 K": 2.3e-15}, "its_activation_energy_near_300_K_eV": -0.01}}, "agreement_between_methods": {"the_level_lies": {"in the gap's lower half": "HSE06, DD-r²SCAN, HISS and r²SCAN"}, "the_lower_barrier_on_the_curves_is": {"the hole's": "HSE06, DD-r²SCAN, HISS and r²SCAN"}, "the_electron's_capture_is": {"inverted": "HSE06, DD-r²SCAN, HISS and r²SCAN"}, "the_hole's_capture_is": {"not inverted": "HSE06 and r²SCAN", "inverted": "DD-r²SCAN and HISS"}, "range_of_λ_among_the_hybrids_as_percent_of_its_mean": 11}, "atoms_in_HSE06": {"orbital_that_takes_the_carrier": "By Löwdin's projections at x = 0.5 and one k-point, which can make like atoms differ, it has 72% on O5 (mostly p) and 6% on La8 (mostly d), and 6% on the half of the atoms that is furthest from the defect.", "bonds_and_near_distances_that_change_most_Å_from_+1_to_0": ["O5–La8 2.682 → 2.403", "O2–O5 3.02 → 3.24", "O1–O5 3.02 → 3.24", "Fe1–O5 3.31 → 3.53", "O5–La5 2.753 → 2.572", "O5–La4 2.751 → 2.571", "La6–O6 2.697 → 2.816", "La7–O7 2.698 → 2.816", "La8–O9 2.313 → 2.429"], "columns": "atom | place at x = 0, in Å from the defect's middle | move to x = 1, in Å | moments at x = 0 and 1, in μB | Bader charges likewise", "nearest_atoms": ["Fe1 | 0.00 0.00 0.00 | 0.00 -0.01 -0.04 | 4.11 4.11 | 1.79 1.79", "O1 | -1.61 0.98 0.17 | -0.03 -0.05 -0.09 | 0.23 0.19 | -1.35 -1.37", "O2 | 1.61 0.99 0.17 | 0.03 -0.05 -0.09 | 0.23 0.19 | -1.35 -1.37", "O3 | 0.00 -1.90 0.12 | 0.00 -0.01 -0.04 | 0.18 0.19 | -1.37 -1.37", "O4 | 0.00 0.01 -1.92 | 0.00 -0.01 -0.05 | 0.19 0.19 | -1.35 -1.35", "O5 | 0.00 2.38 2.31 | 0.00 0.24 0.00 | 0.82 0.00 | -0.88 -1.44", "La1 | 0.00 -2.30 -2.48 | 0.00 -0.02 -0.01 | 0.01 0.01 | 2.14 2.14", "La2 | -2.00 1.15 -2.47 | -0.01 -0.01 -0.01 | 0.01 0.01 | 2.14 2.14", "La3 | 2.00 1.16 -2.47 | 0.01 -0.01 -0.01 | 0.01 0.01 | 2.14 2.14", "O6 | -2.28 -1.28 2.36 | 0.02 -0.04 -0.04 | 0.00 0.00 | -1.44 -1.45", "O7 | 2.28 -1.28 2.36 | -0.02 -0.04 -0.04 | 0.00 0.00 | -1.44 -1.45", "La4 | -1.98 3.40 0.70 | 0.09 -0.05 0.03 | 0.01 0.01 | 2.15 2.15", "La5 | 1.99 3.40 0.70 | -0.09 -0.05 0.03 | 0.01 0.01 | 2.15 2.15", "La6 | -2.01 1.03 3.73 | 0.04 0.08 -0.01 | 0.00 0.00 | 2.16 2.15", "La7 | 2.01 1.03 3.73 | -0.04 0.08 -0.01 | 0.00 0.00 | 2.16 2.15", "O8 | -1.92 3.35 4.35 | -0.07 0.04 0.08 | 0.02 0.00 | -1.39 -1.40", "La8 | 0.00 4.63 3.76 | 0.00 -0.09 -0.01 | 0.03 0.00 | 2.13 2.13", "O9 | 0.00 6.86 4.37 | 0.00 0.02 0.02 | 0.02 0.00 | -1.39 -1.40"]}, "curves_in_HSE06": {"columns": "x | Q in u½Å | the cell's energy in eV above its own minimum, of Fe_La(+1) | of Fe_La(0). Brackets mark a point that the curve leaves out, as one charge's electrons are changing their state there or before it, and a dash one that wasn't obtained.", "points": ["-1.89 | -6.80 | 2.600 | 6.072", "-1.39 | -4.99 | 1.400 | 4.290", "-0.91 | -3.27 | 0.601 | 2.845", "-0.45 | -1.60 | 0.144 | 1.693", "0.00 | 0.00 | 0.000 | 0.843", "0.25 | 0.90 | 0.044 | 0.486", "0.50 | 1.80 | 0.174 | 0.221", "0.75 | 2.70 | 0.379 | 0.057", "1.00 | 3.60 | (0.613) | 0.000", "1.40 | 5.02 | (0.770) | 0.152", "1.78 | 6.40 | – | 0.616", "2.16 | 7.76 | – | 1.418", "2.54 | 9.13 | – | 2.618"]}, "host_crystal": {"primitive_cell_Å": ["3.9352 0.0000 0.0000", "-1.9676 3.4080 0.0000", "0.0000 0.0000 6.1270"], "supercell_matrix": [[2, 4, 0], [2, -2, 0], [-1, -2, -2]], "nearest_image_Å": 13.6, "means_over_directions_in_r²SCAN": {"optical_permittivity": 4.45, "static_permittivity": 26.2, "mean_longitudinal_optical_phonon_meV": 64}, "masses_of_one_band_and_valley_in_HSE06": {"electron": {"density_of_states": 1.0, "harmonic_mean": 1.0}, "hole": {"density_of_states": 2.3, "harmonic_mean": 1.9}}}, "notes_on_the_results": {"notes_with_values_in_HSE06_unless_they_name_another_method": ["In r²SCAN the search's lowest Fe_La(+1) had a net spin of 4 μB, but that method's values here are at HSE06's spin.", "With no defect, this host traps two holes in HSE06 as an O–O bond, and this level is little deeper than that, if at all. "]}, "run_times": ["HSE06 relaxation and search for lower electronic states in our DFT code, 3 runs (120 atoms): 32 to 65 s each on one H100.", "HSE06 in our DFT code: both charges' relaxations, the points of both curves, and the searches for lower electronic states (120 atoms): 311 s on one H100.", "HSE06 relaxation of the perfect supercell, and band edges in the primitive cell, in our DFT code (120 atoms): 19 s on one H200.", "HSE06 electron–phonon couplings with the band edges in our DFT code (120 atoms): 251 s on one H100.", "DD-r²SCAN in our DFT code: both charges' relaxations, the points of both curves, and the searches for lower electronic states (120 atoms): 365 s on one H100.", "DD-r²SCAN relaxation of the perfect supercell, and band edges in the primitive cell, in our DFT code (120 atoms): 19 s on one H200.", "HISS in our DFT code: both charges' relaxations, the points of both curves, and the searches for lower electronic states (120 atoms): 287 s on one H100.", "HISS relaxation of the perfect supercell, and band edges in the primitive cell, in our DFT code (120 atoms): 31 s on one H200.", "r²SCAN in our DFT code: both charges' relaxations, the points of both curves, and the searches for lower electronic states (120 atoms): 1,000 s on 32 vCPUs (AMD EPYC).", "r²SCAN relaxation of the perfect supercell, and band edges in the primitive cell, in our DFT code (120 atoms): 18 s on 32 vCPUs (AMD EPYC)."]}